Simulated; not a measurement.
{"material": "amorphous SiO₂/largely crystalline HfO₂ with an oxide layer of 75% Ba and 25% Cs", "family": "dipole layers between amorphous silica and largely crystalline hafnia", "design": {"dopant": "Ba", "codopant": "Cs", "share": 25}, "added_cations_1e14_per_cm2": {"Ba": 5.44, "Cs": 1.81}, "method": "Learned potentials made this structure. NEP89 quenched the two films, and PET-MAD relaxed them, and then, with every mass set to 25 u, melted the middle of the stack at 5000 K, held it at 3200 K for 4.5 ps, cooled it to 1400 K in 9 ps and then to 100 K, and relaxed it. r²SCAN at 500 eV (PAW, Γ point, dipole correction) then relaxed it for up to 12 steps, towards 0.12 eV/Å. Atoms tagged 0 stayed where the potentials put them, and those tagged 2 moved as one body. The undoped stacks' and crystalline oxides' values were calculated beforehand in the DFT code, with the same PAW files. A threshold shift is the vacuum step of a blank, which is the same stack with a layer of HfO₂, less this stack's.", "check_against_measurements": "This method missed its check: for six elements, differences between mean shifts were 0.32 V off, where 0.25 was allowed and predicting no change gives 0.44. That supports a large change's direction, and not its size. The other quantities are unchecked. No measured shift was compared for Ba. No measured shift was compared for Cs.", "limits": "There is no silicon channel, gate metal or fixed charge, and the layer was put at the interface by hand. The potentials have no explicit long-range electrostatics. PET-MAD's energies favour large dipoles more than r²SCAN's do, so it probably exaggerates differences between layers. The slab's free faces can set its gap. The melt's height is fixed by an assumed volume for each oxide, which the added thickness mostly repeats.", "note": "This is one small glass. Its step scatters from glass to glass by 0.6 to 1.2 V, depending on the layer, so only the mean of many is a prediction. A state's shares are as the DFT code divides it among the atoms, and another division would give other shares.", "zero_of_the_shifts": "The blank only adds HfO₂ to HfO₂, which should shift nothing, yet its vacuum step lies 0.26 ± 0.05 V from that of the stack with no layer, for an unknown cause. So the zero of these shifts is unsure by about that much, and those from the blank were mostly more negative than the measured ones.", "threshold_shift_of_all_cells_V": {"mean": -1.542, "standard_error": 0.089, "cells": 127, "mean_from_the_stack_with_no_layer": -1.273}, "r2SCAN": {"vacuum_step_hafnia_less_silica_eV": -1.053, "slab_gap_eV": 4.202, "highest_filled_state_shares": {"Si": 0.04, "O": 0.93, "Hf": 0.01, "Ba": 0.02, "Cs": 0.0}, "lowest_empty_state_shares": {"Si": 0.0, "O": 0.4, "Hf": 0.6, "Ba": 0.0, "Cs": 0.0}, "threshold_shift_V": -1.089, "largest_force_left_eV_per_angstrom": 0.076, "dopants": {"Ba": {"effective_coordination_number": 4.99, "oxygen_bond_angstrom": 2.668, "share_of_its_oxygens_on_Si": 0.48, "share_of_its_oxygens_on_Hf": 0.61}, "Cs": {"effective_coordination_number": 8.68, "oxygen_bond_angstrom": 3.186, "share_of_its_oxygens_on_Si": 0.88, "share_of_its_oxygens_on_Hf": 0.12}}, "Si_O_Si_bridges": 44, "oxygens_on_one_Si": 9, "O_O_bonds": 0}, "structure_from_the_learned_potentials": {"cell_angstrom": [10.5, 10.5, 30.0], "elements": "Si Si O O O Si O Si Si O O Si O O Si O O O O O O Si O O Si Si Si Si O O O Si O O O O Si O Si O O O O O Si O O O Si O O Si O Si O O Si O O O Si O Si O O O O O Si O Si O Hf O Hf O O O O O O O O O Hf Hf Hf Hf O O O O O O O Hf Hf Hf O O O O O Hf Hf O O O O Hf O Hf O O O Hf O Hf Hf O Hf O O Hf O O O O Hf Hf Hf O Hf O O O O O Hf O Hf O O O Ba O Cs Ba O O O Ba O O O Cs Ba Ba Ba", "tags": "110100111011100001001011010000100110001000000011011111000101111100111011111111111121212121222112112221222221222212122122121212212121112121111222111111111111111", "positions_angstrom": [[8.771, 5.859, 11.859], [5.712, 7.562, 9.549], [6.332, 1.3, 5.263], [3.063, 2.453, 9.515], [5.314, 8.679, 8.47], [4.929, 1.329, 6.116], [4.305, 2.222, 11.653], [7.266, 3.638, 10.397], [1.734, 0.747, 12.586], [9.841, 3.925, 6.99], [5.809, 3.229, 9.814], [9.311, 10.078, 13.056], [10.13, 5.164, 11.339], [1.359, 10.039, 5.509], [8.41, 9.022, 7.457], [3.289, 8.158, 5.69], [5.456, 6.79, 6.486], [7.465, 4.967, 11.34], [3.045, 9.826, 7.702], [9.927, 9.384, 7.028], [4.347, 6.951, 10.082], [8.284, 3.799, 7.451], [1.3, 1.169, 11.034], [8.432, 0.929, 13.403], [10.483, 0.13, 6.154], [0.548, 2.476, 17.217], [7.74, 1.018, 6.037], [6.879, 6.454, 7.18], [4.402, 2.863, 6.196], [0.426, 1.409, 7.025], [1.595, 3.647, 11.397], [3.821, 6.833, 6.469], [3.861, 0.31, 5.426], [3.894, 4.737, 10.696], [6.419, 2.482, 13.873], [8.003, 7.577, 6.852], [0.567, 2.962, 7.416], [3.082, 6.84, 7.947], [1.587, 2.554, 10.22], [7.867, 2.301, 7.024], [8.279, 9.181, 9.049], [9.19, 0.723, 5.283], [6.716, 6.516, 8.8], [3.444, 5.372, 5.842], [4.472, 10.071, 8.476], [1.948, 3.514, 6.842], [9.682, 0.217, 20.249], [4.374, 10.479, 10.05], [2.856, 9.693, 6.072], [9.076, 9.022, 14.214], [7.629, 2.378, 11.386], [3.387, 5.762, 9.329], [6.509, 8.292, 10.774], [7.057, 1.588, 12.708], [8.104, 3.951, 9.043], [0.556, 2.949, 9.034], [3.469, 4.04, 6.792], [9.644, 3.324, 17.064], [7.447, 10.14, 6.819], [0.48, 10.186, 12.927], [4.274, 3.235, 10.327], [3.197, 10.398, 12.348], [1.262, 5.24, 11.344], [8.702, 6.077, 13.446], [3.98, 4.497, 8.297], [5.157, 0.792, 7.65], [1.811, 5.828, 9.887], [8.744, 9.732, 11.551], [4.474, 0.599, 11.563], [7.414, 4.981, 6.756], [8.102, 8.618, 10.587], [8.856, 7.25, 10.943], [7.488, 6.315, 20.526], [1.901, 3.304, 16.869], [7.807, 1.294, 20.626], [6.006, 3.188, 16.998], [9.403, 2.69, 21.026], [5.664, 6.156, 15.614], [9.319, 5.372, 20.722], [4.023, 2.882, 19.127], [8.914, 9.43, 17.45], [5.674, 8.596, 17.137], [2.359, 9.529, 24.729], [5.818, 7.84, 21.03], [2.357, 2.845, 23.203], [2.435, 4.173, 18.745], [5.856, 8.094, 23.209], [9.122, 8.97, 19.342], [4.107, 6.69, 22.723], [5.94, 2.294, 20.904], [9.358, 9.525, 24.734], [7.607, 9.212, 22.916], [2.356, 1.469, 24.676], [0.386, 7.978, 19.065], [4.105, 7.659, 18.931], [4.109, 0.18, 24.3], [3.959, 1.438, 20.527], [9.4, 3.964, 19.243], [2.357, 6.719, 24.678], [0.607, 9.212, 22.913], [0.61, 6.691, 22.722], [7.783, 2.379, 18.972], [0.607, 3.962, 22.91], [5.857, 2.846, 23.203], [7.608, 0.178, 24.302], [2.355, 4.277, 24.73], [7.606, 6.692, 22.722], [5.654, 5.279, 20.302], [4.106, 1.441, 22.719], [7.608, 5.429, 24.302], [0.61, 1.44, 22.718], [9.358, 2.845, 23.203], [9.287, 7.838, 21.112], [5.859, 4.274, 24.732], [7.55, 7.605, 19.008], [4.107, 5.429, 24.304], [7.609, 1.441, 22.719], [5.768, 8.91, 19.128], [0.608, 5.428, 24.301], [9.358, 6.716, 24.676], [0.749, 1.419, 20.661], [4.108, 3.963, 22.915], [2.33, 7.765, 21.136], [9.358, 8.095, 23.207], [2.246, 0.276, 20.214], [4.11, 9.215, 22.912], [9.357, 1.465, 24.672], [3.739, 5.244, 17.785], [2.358, 8.095, 23.206], [6.048, 3.585, 18.87], [0.608, 0.18, 24.299], [7.294, 10.067, 19.867], [4.018, 6.6, 20.64], [0.673, 2.542, 18.932], [5.857, 9.523, 24.737], [2.83, 7.696, 15.971], [9.358, 4.275, 24.73], [2.333, 2.68, 21.133], [4.367, 6.949, 16.874], [0.542, 5.146, 18.887], [0.628, 6.601, 20.497], [5.858, 1.463, 24.67], [7.608, 3.963, 22.913], [5.855, 6.714, 24.678], [7.806, 7.707, 16.046], [2.484, 5.345, 20.42], [4.63, 7.178, 12.967], [3.747, 2.969, 14.982], [0.455, 0.968, 16.76], [1.991, 1.785, 13.73], [7.672, 4.934, 18.81], [2.102, 9.532, 17.944], [5.96, 0.394, 12.24], [4.681, 0.041, 19.311], [1.79, 6.124, 12.565], [1.121, 8.73, 9.717], [8.253, 1.04, 16.469], [7.479, 4.338, 15.204], [0.842, 7.562, 14.261]]}, "structure_after_r2SCAN": {"cell_angstrom": [10.5, 10.5, 30.0], "elements": "Si Si O O O Si O Si Si O O Si O O Si O O O O O O Si O O Si Si Si Si O O O Si O O O O Si O Si O O O O O Si O O O Si O O Si O Si O O Si O O O Si O Si O O O O O Si O Si O Hf O Hf O O O O O O O O O Hf Hf Hf Hf O O O O O O O Hf Hf Hf O O O O O Hf Hf O O O O Hf O Hf O O O Hf O Hf Hf O Hf O O Hf O O O O Hf Hf Hf O Hf O O O O O Hf O Hf O O O Ba O Cs Ba O O O Ba O O O Cs Ba Ba Ba", "tags": "110100111011100001001011010000100110001000000011011111000101111100111011111111111121212121222112112221222221222212122122121212212121112121111222111111111111111", "positions_angstrom": [[8.715, 5.803, 11.77], [5.698, 7.55, 9.544], [6.332, 1.3, 5.263], [3.038, 2.447, 9.506], [5.314, 8.679, 8.47], [4.929, 1.329, 6.116], [4.287, 2.211, 11.634], [7.221, 3.627, 10.351], [1.698, 0.706, 12.561], [9.841, 3.925, 6.99], [5.765, 3.23, 9.773], [9.292, 10.087, 12.929], [10.024, 5.085, 11.158], [1.359, 10.039, 5.509], [8.41, 9.022, 7.457], [3.289, 8.158, 5.69], [5.456, 6.79, 6.486], [7.376, 4.955, 11.299], [3.045, 9.826, 7.702], [9.927, 9.384, 7.028], [4.335, 6.923, 10.057], [8.284, 3.799, 7.451], [1.282, 1.133, 11.002], [8.441, 0.952, 13.281], [10.483, 0.13, 6.154], [0.338, 2.09, 16.721], [7.74, 1.018, 6.037], [6.879, 6.454, 7.18], [4.402, 2.863, 6.196], [0.426, 1.409, 7.025], [1.545, 3.64, 11.386], [3.821, 6.833, 6.469], [3.861, 0.31, 5.426], [3.843, 4.726, 10.697], [6.368, 2.418, 13.72], [8.003, 7.577, 6.852], [0.567, 2.962, 7.416], [3.082, 6.84, 7.947], [1.566, 2.531, 10.222], [7.867, 2.301, 7.024], [8.279, 9.181, 9.049], [9.19, 0.723, 5.283], [6.716, 6.516, 8.8], [3.444, 5.372, 5.842], [4.472, 10.071, 8.476], [1.948, 3.514, 6.842], [9.455, -0.202, 19.726], [4.321, 10.472, 10.034], [2.856, 9.693, 6.072], [8.881, 9.006, 14.006], [7.625, 2.342, 11.271], [3.366, 5.742, 9.31], [6.488, 8.28, 10.772], [7.047, 1.552, 12.578], [8.104, 3.951, 9.043], [0.556, 2.949, 9.034], [3.469, 4.04, 6.792], [9.429, 2.935, 16.605], [7.447, 10.14, 6.819], [0.452, 10.121, 12.868], [4.241, 3.23, 10.313], [3.182, 10.387, 12.334], [1.155, 5.214, 11.222], [8.698, 5.973, 13.367], [3.98, 4.497, 8.297], [5.157, 0.792, 7.65], [1.765, 5.758, 9.778], [8.752, 9.784, 11.421], [4.446, 0.589, 11.54], [7.414, 4.981, 6.756], [8.075, 8.614, 10.567], [8.827, 7.252, 10.964], [7.276, 5.921, 20.025], [1.671, 2.949, 16.431], [7.593, 0.867, 20.133], [5.753, 2.866, 16.603], [9.177, 2.256, 20.542], [5.366, 5.752, 15.198], [9.08, 4.944, 20.254], [3.8, 2.475, 18.657], [8.832, 8.952, 16.933], [5.414, 8.264, 16.672], [2.12, 9.089, 24.231], [5.591, 7.437, 20.539], [2.118, 2.404, 22.706], [2.188, 3.738, 18.313], [5.617, 7.653, 22.711], [8.913, 8.537, 18.826], [3.868, 6.25, 22.225], [5.713, 1.875, 20.422], [9.119, 9.085, 24.236], [7.367, 8.772, 22.418], [2.117, 1.028, 24.178], [0.191, 7.56, 18.586], [3.866, 7.284, 18.475], [3.87, -0.261, 23.803], [3.72, 1.03, 20.048], [9.176, 3.55, 18.78], [2.118, 6.279, 24.181], [0.368, 8.772, 22.415], [0.371, 6.251, 22.224], [7.562, 1.982, 18.507], [0.368, 3.522, 22.413], [5.618, 2.405, 22.706], [7.369, -0.262, 23.804], [2.116, 3.837, 24.232], [7.366, 6.252, 22.225], [5.421, 4.882, 19.811], [3.867, 1.001, 22.222], [7.368, 4.988, 23.804], [0.37, 1.0, 22.22], [9.118, 2.404, 22.705], [9.034, 7.409, 20.602], [5.619, 3.833, 24.235], [7.314, 7.203, 18.493], [3.868, 4.988, 23.806], [7.369, 1.0, 22.221], [5.534, 8.523, 18.659], [0.369, 4.988, 23.803], [9.118, 6.275, 24.178], [0.512, 0.994, 20.17], [3.868, 3.523, 22.418], [2.098, 7.355, 20.647], [9.118, 7.654, 22.71], [2.02, -0.136, 19.747], [3.871, 8.775, 22.414], [9.118, 1.024, 24.174], [3.438, 4.863, 17.321], [2.119, 7.655, 22.708], [5.82, 3.186, 18.478], [0.369, -0.261, 23.802], [7.088, 9.685, 19.28], [3.777, 6.192, 20.156], [0.439, 2.124, 18.446], [5.618, 9.082, 24.24], [2.63, 7.398, 15.594], [9.119, 3.835, 24.233], [2.085, 2.277, 20.623], [4.123, 6.583, 16.476], [0.304, 4.738, 18.422], [0.406, 6.184, 20.008], [5.619, 1.023, 24.173], [7.369, 3.523, 22.416], [5.615, 6.274, 24.181], [7.481, 7.469, 15.48], [2.247, 4.94, 19.96], [4.314, 7.323, 12.872], [3.772, 3.108, 14.741], [0.223, 0.583, 16.274], [1.905, 1.764, 13.678], [7.457, 4.532, 18.326], [1.885, 9.217, 17.457], [5.959, 0.346, 12.14], [4.455, -0.345, 18.828], [1.6, 6.198, 12.392], [1.137, 8.687, 9.748], [8.023, 0.628, 16.098], [7.465, 4.106, 15.113], [0.494, 7.366, 14.204]]}, "run_times": ["melt and quench of 2 cells with the learned potential PET-MAD, 64 runs (159 atoms): 1,975 to 6,452 s each on 4 vCPUs (AMD EPYC, Intel Xeon).", "r²SCAN relaxation, 127 runs (159 atoms): 155 to 1,009 s each on 16 vCPUs (AMD EPYC, Intel Xeon).", "HSE06 single point, 4 runs (159 atoms): 439 to 896 s each on 16 vCPUs (AMD EPYC, Intel Xeon).", "r²SCAN relaxation (159 atoms): 468 s on 16 vCPUs (AMD EPYC)."]}